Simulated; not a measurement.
{"material": "Hf0.5Zr0.5O2 with Gd on 6.25% of the cation sites and F on 3.12% of the anion sites, stress-free", "series": ["Hf0.5Zr0.5O2 with 2 X on cation sites and 2 F on anion sites, in a cell of 32 formula units, stress-free: the element X changes", "Hf0.5Zr0.5O2 with n Gd on cation sites and n F on anion sites, in a cell of 32 formula units, stress-free: the number n changes", "Fluorite oxides with 2 Gd on cation sites and 2 F on anion sites, in a cell of 32 formula units, stress-free: the host changes"], "method": "Plane-wave PAW DFT in our DFT code, with static nuclei, in a neutral periodic cell of 32 formula units, Hf15Zr15Gd2O62F2. Structures were searched with the learned potential PET-MAD, which also proposed the steps, and relaxed on r²SCAN+rVV10's forces at the k-point (¼, ¼, ¼). Values in r²SCAN, PBEsol and LDA are each relaxed again in that functional, on its own lattice, and HSE06's are single points on the r²SCAN+rVV10 structures. Energies, gaps and charges are taken on four k-points that include Γ, after a search for lower electronic states, which also tries spin in the main method, and in the others if the gap is narrow. A gap is between the last filled and the first empty level there, a defect's included. The smooth cutoff is centred at 570 eV, or 510 eV in HSE06. The cell's edges are free and its angles held. The polar phase's long axis is a, its polar and spacer layers alternate along b, and its polar axis is c. Space groups are those of the pure oxides. The starting state was tested for a plateau by relaxing its atoms further, towards 0.001 eV/Å, and then its cell if they moved, and any fall of over 0.5 meV per formula unit was kept. The reversed states and any minimum on a route weren't tested so. The cations are in one fixed quasi-random arrangement. The 4f shell of Gd is held in the core. Coordinations are Hoppe's effective ones, with their weighted bond lengths. The dopants' and vacancies' sites aren't searched again in the reversed state, so it can differ in energy. Uniform reversal is a climbing elastic band on which the rows of anions along c are held in step, as is the ions' net shift along a and b. The atoms are otherwise free. A barrier is its top over the starting state. That top wasn't tested for a second unstable direction, so a lower way may lie beside it. The polarisation is half the charge that a reversal moves along c, by Berry phases. Those phases, and the images' and the reversed state's energies, are at (¼, ¼, ¼). The steepest slope is the field along c at which the band's own path would run downhill throughout. Nothing is relaxed in a field, so it only estimates the intrinsic coercive field. Real films switch by nuclei and moving walls, at lower fields. The free path holds no atoms, and its barrier depends on the cell's size. It was searched with PET-MAD, on which its way between the saddles rests. The other methods have only the saddle that is highest in the main one.", "known_errors": ["The checks against measurements give mean differences, for r²SCAN+rVV10 unless another method is named. Our marks were set beforehand. A value's is in brackets, and changes between compositions or stresses have to be within 50% of their size, with 80% going the right way.", "The polarisation by the tetragonal route, against spontaneous ones inferred from Y-doped HfO2 films: 12% off on 3 values (mark 20%). This met our marks.", "That polarisation, against √3 times the remanent one of (111) HfO2 films with Ce, Y or Zr: 2.1 times as large on 5 values (mark 20%); the changes are 46% off; 2 of 2 go the right way. This missed our marks. A remanent value counts only the part of a film that is polar and switches.", "The steepest slope of a uniform reversal's energy against its polarisation, on the route where it's least, against the coercive fields along c of (111) HfO2 films with Ce, Y or Zr: 7.7 times as large on 5 values (mark 50%). This missed our marks. Films switch by nuclei and moving walls.", "Barriers have no measured values. Other dopants weren't checked, nor the effects of vacancies or strain.", "VASP's r²SCAN+rVV10 differs by 4% on 22 barriers (of 74 meV per formula unit on average).", "In undoped crystals, on 24 barriers (of 106 meV per formula unit on average), the differences from the RPA are 5% for r²SCAN+rVV10, 7% for r²SCAN, 5% for PBEsol, 9% for LDA and 12% for HSE06.", "The free path is searched twice, the second time harder, and the lower sound one is kept. ", "Our DFT code warns that the Berry phases' mesh is coarse, but 2×2×4 k-points changed 15 polarisations by 0.3% at most.", "Another quasi-random arrangement of the dopants changed 48 uniform barriers by 11% on average, and 37 meV per formula unit at most."], "starting_state": {"r²SCAN+rVV10": {"a_b_c_A": [5.274, 5.063, 5.093], "volume_per_cation_site_A3": 34.0, "by_element": {"Gd": {"coordination": 6.9, "bond_A": 2.283, "bader_charge_e": 2.23}, "Hf": {"coordination": 6.8, "bond_A": 2.134, "bader_charge_e": 2.73}, "Zr": {"coordination": 6.7, "bond_A": 2.146, "bader_charge_e": 2.69}, "O": {"coordination": 3.4, "bond_A": 2.143, "bader_charge_e": -1.36}, "F": {"coordination": 3.0, "bond_A": 2.21, "bader_charge_e": -0.82}}, "mean_anion_shifts_from_fluorite_A": {"tetragonal_along_a": 0.355, "polar_along_c": 0.285, "antipolar_along_c": 0.283}}, "gap_eV": {"r²SCAN+rVV10": 4.57, "HSE06": 5.71}}, "uniform_reversal": {"by the tetragonal structure": {"motion": "The threefold oxygens go back through their fluorite sites, and the same layers end polar.", "barrier_meV_per_formula_unit": {"r²SCAN+rVV10": 59.6, "r²SCAN": 57.2, "PBEsol": 56.3, "LDA": 54.6, "HSE06": 56.7}, "polarisation_uC_per_cm2": {"r²SCAN+rVV10": 50.2, "r²SCAN": 48.2, "PBEsol": 50.5, "LDA": 52.5}, "steepest_slope_as_a_field_there_and_back_MV_per_cm": {"r²SCAN+rVV10": [12.6, 11.8], "r²SCAN": [12.3, 11.0], "PBEsol": [12.0, 11.4], "LDA": [12.0, 11.8]}, "reversed_state's_energy_meV_per_formula_unit": {"r²SCAN+rVV10": 14.0, "r²SCAN": 13.5, "PBEsol": 12.6, "LDA": 13.2}, "r²SCAN+rVV10": {"tetragonal_minimum": "yes", "anions'_mean_travel_against_the_cations_A": 0.564, "effective_charge_of_an_anion_over_that_travel_e": -1.89, "images": {"charge_switched_uC_per_cm2": [0.0, 6.9, 13.9, 21.4, 29.2, 35.8, 51.1, 62.6, 70.7, 79.9, 87.1, 93.7, 100.3], "energy_meV_per_formula_unit": [0.0, 7.2, 24.3, 42.8, 54.3, 56.4, 52.6, 56.7, 59.5, 52.2, 36.5, 20.8, 14.0], "largest_force_left_eV_per_A": 0.08}}, "top": {"r²SCAN+rVV10": {"a_b_c_A": [5.239, 5.092, 5.107], "volume_per_cation_site_A3": 34.06, "by_element": {"Gd": {"coordination": 7.3, "bond_A": 2.302, "bader_charge_e": 2.23}, "Hf": {"coordination": 6.3, "bond_A": 2.125, "bader_charge_e": 2.73}, "Zr": {"coordination": 6.4, "bond_A": 2.141, "bader_charge_e": 2.7}, "O": {"coordination": 3.2, "bond_A": 2.138, "bader_charge_e": -1.36}, "F": {"coordination": 2.9, "bond_A": 2.216, "bader_charge_e": -0.82}}, "mean_anion_shifts_from_fluorite_A": {"tetragonal_along_a": 0.292, "polar_along_c": -0.107, "antipolar_along_c": -0.083}}, "gap_eV": {"r²SCAN+rVV10": 4.8, "HSE06": 5.96}}}, "with the layers changing roles": {"motion": "The spacer layers turn polar as the polar ones turn into spacers. Halfway is the Pbcn structure, or the tetragonal one where the antipolar shift vanishes.", "barrier_meV_per_formula_unit": {"r²SCAN+rVV10": 71.6, "r²SCAN": 69.5, "PBEsol": 68.2, "HSE06": 67.9}, "polarisation_uC_per_cm2": {"r²SCAN+rVV10": 51.0, "r²SCAN": 48.8, "PBEsol": 51.3, "LDA": 53.5}, "steepest_slope_as_a_field_there_and_back_MV_per_cm": {"r²SCAN+rVV10": [12.9, 8.7], "r²SCAN": [13.0, 8.2], "PBEsol": [12.5, 8.0], "LDA": [12.2, 8.1]}, "reversed_state's_energy_meV_per_formula_unit": {"r²SCAN+rVV10": 35.3, "r²SCAN": 34.6, "PBEsol": 35.9, "LDA": 37.4}, "antipolar_shift_near_halfway_A": {"r²SCAN+rVV10": 0.01, "r²SCAN": 0.01, "PBEsol": 0.01, "LDA": 0.01}, "r²SCAN+rVV10": {"anions'_mean_travel_against_the_cations_A": 0.563, "effective_charge_of_an_anion_over_that_travel_e": -1.92, "images": {"charge_switched_uC_per_cm2": [0.0, 0.3, 2.5, 5.2, 9.7, 16.3, 24.9, 36.2, 41.7, 50.8, 63.5, 71.6, 77.5, 84.0, 90.1, 96.2, 102.0], "energy_meV_per_formula_unit": [0.0, 0.0, 1.0, 4.2, 13.3, 31.1, 50.3, 58.7, 57.9, 57.6, 66.2, 71.6, 69.4, 61.1, 50.0, 39.9, 35.3], "largest_force_left_eV_per_A": 0.08}}, "top": {"r²SCAN+rVV10": {"a_b_c_A": [5.25, 5.096, 5.102], "volume_per_cation_site_A3": 34.13, "by_element": {"Gd": {"coordination": 7.2, "bond_A": 2.297, "bader_charge_e": 2.23}, "Hf": {"coordination": 6.3, "bond_A": 2.124, "bader_charge_e": 2.73}, "Zr": {"coordination": 6.3, "bond_A": 2.137, "bader_charge_e": 2.69}, "O": {"coordination": 3.2, "bond_A": 2.135, "bader_charge_e": -1.36}, "F": {"coordination": 3.6, "bond_A": 2.292, "bader_charge_e": -0.82}}, "mean_anion_shifts_from_fluorite_A": {"tetragonal_along_a": 0.299, "polar_along_c": -0.106, "antipolar_along_c": 0.091}}, "gap_eV": {"r²SCAN+rVV10": 4.73, "HSE06": 5.88}}}, "across the cation planes": {"motion": "The threefold oxygens go on through a plane of cations, by the Pbcm structure. That moves charge the opposite way to the other two routes.", "barrier_meV_per_formula_unit": {"r²SCAN+rVV10": 138.7, "r²SCAN": 150.5, "PBEsol": 143.2, "LDA": 138.4, "HSE06": 169.7}, "polarisation_uC_per_cm2": {"r²SCAN+rVV10": 64.9, "r²SCAN": 66.3, "PBEsol": 64.9, "LDA": 64.8}, "steepest_slope_as_a_field_there_and_back_MV_per_cm": {"r²SCAN+rVV10": [15.0, 14.9], "r²SCAN": [15.8, 15.7], "PBEsol": [15.7, 15.7], "LDA": [17.5, 18.1]}, "reversed_state's_energy_meV_per_formula_unit": {"r²SCAN+rVV10": 0.8, "r²SCAN": 0.9, "PBEsol": 0.9, "LDA": 0.9}, "r²SCAN+rVV10": {"anions'_mean_travel_against_the_cations_A": 0.704, "effective_charge_of_an_anion_over_that_travel_e": -1.96, "images": {"charge_switched_uC_per_cm2": [0.0, 8.0, 18.6, 32.3, 48.0, 65.0, 81.8, 97.5, 111.1, 121.7, 129.8], "energy_meV_per_formula_unit": [0.0, 9.0, 37.3, 80.6, 121.4, 138.6, 121.7, 81.2, 38.2, 9.9, 0.8], "largest_force_left_eV_per_A": 0.03}}, "top": {"r²SCAN+rVV10": {"a_b_c_A": [5.301, 5.008, 5.009], "volume_per_cation_site_A3": 33.25, "by_element": {"Gd": {"coordination": 6.8, "bond_A": 2.288, "bader_charge_e": 2.22}, "Hf": {"coordination": 6.1, "bond_A": 2.108, "bader_charge_e": 2.72}, "Zr": {"coordination": 6.1, "bond_A": 2.129, "bader_charge_e": 2.67}, "O": {"coordination": 3.0, "bond_A": 2.111, "bader_charge_e": -1.35}, "F": {"coordination": 2.4, "bond_A": 2.201, "bader_charge_e": -0.82}}, "mean_anion_shifts_from_fluorite_A": {"tetragonal_along_a": 0.371, "polar_along_c": 0.626, "antipolar_along_c": 0.626}}, "gap_eV": {"r²SCAN+rVV10": 4.69, "HSE06": 5.68}}}}, "easiest_uniform_route": {"r²SCAN+rVV10": "by the tetragonal structure", "r²SCAN": "by the tetragonal structure", "PBEsol": "by the tetragonal structure", "LDA": "by the tetragonal structure", "HSE06": "by the tetragonal structure"}, "lowest_free_path_found": {"search": "PET-MAD relaxed 14 paths, towards 3 reversed states. The one that was kept, by its r²SCAN+rVV10 top, began as the route across the cation planes, taken by single rows of oxygen. It has 7 high summits in PET-MAD, of which r²SCAN+rVV10 refined 2.", "barrier_meV_per_formula_unit": {"r²SCAN+rVV10": 46.2, "r²SCAN": 51.0, "PBEsol": 47.0, "LDA": 46.0, "HSE06": 57.4}, "PET-MAD": {"deepest_well_on_the_way_under_both_polar_states_meV_per_formula_unit": 12}, "r²SCAN+rVV10": {"barrier_eV_per_cell": 1.48, "barrier_over_the_lowest_uniform_one": 0.78, "rows_of_oxygen_at_the_top": {"under a fifth of the way": 0, "on their way": 4, "over four fifths of the way": 4}}, "top": {"r²SCAN+rVV10": {"a_b_c_A": [5.264, 5.034, 5.086], "volume_per_cation_site_A3": 33.7, "by_element": {"Gd": {"coordination": 6.8, "bond_A": 2.283, "bader_charge_e": 2.22}, "Hf": {"coordination": 6.7, "bond_A": 2.13, "bader_charge_e": 2.73}, "Zr": {"coordination": 6.6, "bond_A": 2.147, "bader_charge_e": 2.69}, "O": {"coordination": 3.4, "bond_A": 2.139, "bader_charge_e": -1.35}, "F": {"coordination": 2.9, "bond_A": 2.218, "bader_charge_e": -0.82}}, "mean_anion_shifts_from_fluorite_A": {"tetragonal_along_a": 0.326, "polar_along_c": 0.791, "antipolar_along_c": 0.79}}, "gap_eV": {"r²SCAN+rVV10": 4.61, "HSE06": 5.75}}}, "changes": {"from": "Hf0.5Zr0.5O2, stress-free", "the barrier to uniform reversal by the tetragonal structure, in meV per formula unit": {"r²SCAN+rVV10": -2.6, "r²SCAN": -3.9, "PBEsol": -2.9, "LDA": -2.3, "HSE06": -2.7, "methods_agree_on_the_sign": "yes"}, "the barrier to uniform reversal with the layers changing roles, in meV per formula unit": "Not compared, as the two cases' bands pass by different structures halfway.", "the barrier to uniform reversal across the cation planes, in meV per formula unit": {"r²SCAN+rVV10": -9.5, "r²SCAN": -11.3, "PBEsol": -9.2, "LDA": -9.9, "HSE06": -11.8, "methods_agree_on_the_sign": "yes"}, "the barrier on the lowest free path found, in meV per formula unit": {"r²SCAN+rVV10": -10.6, "PBEsol": -9.3, "LDA": -9.9, "methods_agree_on_the_sign": "yes"}, "the polarisation that reverses by the tetragonal structure, in μC/cm²": {"r²SCAN+rVV10": -3.6, "r²SCAN": -3.8, "PBEsol": -4.0, "LDA": -4.2, "methods_agree_on_the_sign": "yes"}, "the polarisation that reverses across the cation planes, in μC/cm²": {"r²SCAN+rVV10": -2.4, "r²SCAN": -2.2, "PBEsol": -2.1, "LDA": -1.9, "methods_agree_on_the_sign": "yes"}}, "r²SCAN+rVV10_structure_at_the_top_by_the_tetragonal_structure": {"cell_A": [[10.478, 0.0, 0.0], [0.0, 10.184, 0.0], [0.0, 0.0, 10.213]], "fractional_positions": {"Gd": "0.9963 0.0064 0.0295; 0.2485 0.5070 0.2798", "Hf": "0.9943 0.0020 0.5270; 0.0041 0.2529 0.7769; 0.9967 0.4932 0.5200; 0.0043 0.7475 0.2737; 0.2430 0.2463 0.5267; 0.2419 0.7480 0.5280; 0.5075 0.2413 0.2822; 0.5072 0.2515 0.7720; 0.4993 0.5092 0.0210; 0.4916 0.5035 0.5267; 0.5071 0.7429 0.2811; 0.7504 0.0117 0.7685; 0.7363 0.2452 0.0296; 0.7477 0.2503 0.5248; 0.7367 0.7454 0.0309", "Zr": "0.0062 0.2461 0.2775; 0.9931 0.5057 0.0287; 0.0137 0.7330 0.7686; 0.2506 0.9984 0.2752; 0.2543 0.9997 0.7732; 0.2410 0.2369 0.0151; 0.2597 0.5011 0.7791; 0.2459 0.7505 0.0277; 0.4939 0.0043 0.0277; 0.4910 0.0026 0.5241; 0.5089 0.7525 0.7728; 0.7570 0.0019 0.2779; 0.7529 0.4998 0.2757; 0.7580 0.5056 0.7750; 0.7504 0.7480 0.5228", "O": "0.1462 0.1270 0.1501; 0.1007 0.1137 0.3945; 0.1483 0.1135 0.6408; 0.1112 0.1270 0.8889; 0.0892 0.3689 0.1382; 0.1438 0.3622 0.4009; 0.0918 0.3647 0.6399; 0.1611 0.3659 0.8864; 0.1346 0.6275 0.1381; 0.0984 0.6252 0.4023; 0.1501 0.6175 0.6482; 0.1072 0.6133 0.8926; 0.1038 0.8692 0.1547; 0.1606 0.8671 0.3946; 0.0911 0.8639 0.6373; 0.1561 0.8642 0.8872; 0.3947 0.1438 0.1456; 0.3516 0.1336 0.3992; 0.3981 0.1306 0.6503; 0.3543 0.1270 0.8965; 0.4116 0.3835 0.3818; 0.3421 0.3835 0.6310; 0.4135 0.3863 0.8810; 0.3987 0.6343 0.1496; 0.3625 0.6426 0.4117; 0.4013 0.6258 0.6586; 0.3554 0.6280 0.9059; 0.3400 0.8972 0.1245; 0.4120 0.8929 0.3734; 0.3435 0.8818 0.6320; 0.4115 0.8854 0.8807; 0.6408 0.1120 0.1475; 0.6052 0.1109 0.3974; 0.6469 0.1277 0.6466; 0.6006 0.1238 0.8955; 0.5785 0.3601 0.1338; 0.6601 0.3541 0.3805; 0.5942 0.3714 0.6361; 0.6617 0.3709 0.8877; 0.6425 0.6126 0.1463; 0.6043 0.6086 0.3958; 0.6507 0.6252 0.6469; 0.6059 0.6239 0.8980; 0.5853 0.8563 0.1313; 0.6595 0.8559 0.3806; 0.5936 0.8743 0.6378; 0.6701 0.8714 0.8864; 0.8822 0.1426 0.1589; 0.8529 0.1257 0.4079; 0.8998 0.1328 0.6522; 0.8472 0.1395 0.8963; 0.8328 0.3937 0.1215; 0.9024 0.3830 0.3811; 0.8424 0.3877 0.6294; 0.9146 0.3994 0.8735; 0.8907 0.6346 0.1486; 0.8522 0.6278 0.3962; 0.9024 0.6291 0.6422; 0.8553 0.6476 0.8942; 0.8375 0.8827 0.1306; 0.9101 0.8847 0.3812; 0.8375 0.8938 0.6252", "F": "0.3363 0.3942 0.1113; 0.9143 0.8965 0.8547"}}, "run_times": ["tighter r²SCAN+rVV10 relaxations of the phases in our DFT code, 14 runs (96 atoms): 56 to 172 s each on 8 vCPUs (AMD EPYC, Intel Xeon).", "one route's r²SCAN+rVV10 relaxations and elastic bands in our DFT code, with starts and steps from PET-MAD, 3 runs (96 atoms): 1,244 to 6,046 s each on 8 vCPUs (Intel Xeon).", "a search for paths with PET-MAD, and its r²SCAN+rVV10 saddles in our DFT code, 2 runs (96 atoms): 2,064 to 3,790 s each on 16 vCPUs (Intel Xeon).", "r²SCAN+rVV10 single points in our DFT code, with a search for lower electronic states and Bader charges (96 atoms): 2,193 s on 8 vCPUs (Intel Xeon).", "the phases, bands and saddle relaxed again in r²SCAN, in our DFT code, with steps from PET-MAD (96 atoms): 2,336 s on 8 vCPUs (AMD EPYC).", "tighter r²SCAN relaxations of the phases in our DFT code (96 atoms): 884 s on 8 vCPUs (Intel Xeon).", "r²SCAN single points in our DFT code, with a search for lower electronic states (96 atoms): 996 s on 8 vCPUs (AMD EPYC).", "the phases, bands and saddle relaxed again in PBEsol, in our DFT code, with steps from PET-MAD (96 atoms): 1,673 s on 8 vCPUs (AMD EPYC).", "tighter PBEsol relaxations of the phases in our DFT code (96 atoms): 699 s on 8 vCPUs (Intel Xeon).", "PBEsol single points in our DFT code, with a search for lower electronic states (96 atoms): 2,981 s on 8 vCPUs (Intel Xeon).", "the phases, bands and saddle relaxed again in LDA, in our DFT code, with steps from PET-MAD (96 atoms): 2,009 s on 8 vCPUs (AMD EPYC).", "tighter LDA relaxations of the phases in our DFT code (96 atoms): 177 s on 8 vCPUs (Intel Xeon).", "LDA single points in our DFT code, with a search for lower electronic states (96 atoms): 1,187 s on 8 vCPUs (Intel Xeon).", "HSE06 single points in our DFT code, with a search for lower electronic states (96 atoms): 2,489 s on 16 vCPUs (AMD EPYC).", "r²SCAN+rVV10 single points in our DFT code, with a search for lower electronic states and Berry phases (96 atoms): 4,098 s on 8 vCPUs (Intel Xeon).", "r²SCAN single points in our DFT code, with a search for lower electronic states and Berry phases (96 atoms): 6,612 s on 8 vCPUs (Intel Xeon).", "PBEsol single points in our DFT code, with a search for lower electronic states and Berry phases (96 atoms): 3,997 s on 8 vCPUs (Intel Xeon).", "LDA single points in our DFT code, with a search for lower electronic states and Berry phases (96 atoms): 1,906 s on 8 vCPUs (Intel Xeon).", "r²SCAN+rVV10 single points in our DFT code, with a search for lower electronic states, 2 runs (96 atoms): 202 to 345 s each on 8 vCPUs (AMD EPYC, Intel Xeon)."]}